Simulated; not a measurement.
{"formula": "TaRu3", "space_group": "P-6m2", "property": "surface energy and work function", "of": {"face": "(1 0 -1 1)", "terminations": ["Ta, with Ru at 0.16 Å beneath it as cut", "Ru, with Ru at 0.23 Å and Ru at 1.23 Å beneath it as cut"]}, "method": {"name": "r²SCAN on a slab", "program": "dft", "known_error": "In our r²SCAN tests, work functions were 0.2 eV too low on average and up to 0.7 (37 faces of 16 crystals), and five elements' mean surface energies within 21% of measurement; compounds' are untested."}, "notes": ["The surface stress is rough: in our test on one face of a metal, it went from 0.8 to 1.9 N/m with the mesh and the thickness.", "The cut breaks 35.4 Ru–Ru (2.62 to 2.75 Å), 7.9 Ta–Ru (2.85 Å) and 7.9 Ta–Ta (2.75 Å) bonds per nm², for the two new faces together.", "The slab's two sides differ, so its energy and stress are their means, and any pair of numbers is in the order of the terminations.", "The slab is bare and stoichiometric. A learned potential (PET-OMat) chose its cut and starting positions, from which r²SCAN relaxed it, with its middle held. A reconstruction may have been missed, and no other thickness was tried.", "The values leave out spin–orbit coupling."], "caution": "The crystal's structure or ground state is in some doubt; see the notes after the results.", "values": {"mean_surface_energy_J_per_m2": 2.7, "work_function_eV": [4.61, 4.89], "mean_tensile_surface_stress_averaged_over_directions_N_per_m": 4.0, "outer_atoms_move_out_from_slab_middle_A": [{"Ta": 0.05}, {"Ru": -0.2}]}, "structure": {"cell": {"a": 2.754, "c": 8.909}, "sites": [["Ta", "1a", 0, 0, 0], ["Ru", "1b", 0, 0, 0.5], ["Ru", "2h", "1/3", "2/3", 0.2661]], "relaxed_in": "r²SCAN", "starting_structure": "an ordered model of a disordered alloy, made by putting other elements into a structure from the Materials Project or the Crystallography Open Database and relaxing it with the learned potential PET-OMat", "slab": {"atoms": 28, "thickness_A": 16.1, "surface_cell": {"a": 2.75, "b": 9.32, "gamma": 81.5}}}, "ground_state": {"method": "r²SCAN", "program": "dft", "energy_above_hull_meV_per_atom": 311, "magnetic_order": "none"}, "notes_on_the_results": {"notes": ["Another cut of this face gives 2.67 J/m², as the mean of its two sides.", "The remaining notes are on the crystal's structure and ground state.", "Another structure of this formula, one from the Materials Project in space group Pm-3m, lies 246 meV per atom below the crystal."]}, "run_times": {"this_property": ["The learned potential PET-OMat, first guess at the structure, which DFT may not use (4 atoms): 7 s on 4 vCPUs (Intel Xeon).", "The learned potential PET-OMat, screening and relaxations of candidate slabs, 3 runs (at most 112 atoms): from 38 s (1 face) to 2.9 min (13 faces) on 16 vCPUs, summing to 4.5 min.", "r²SCAN relaxation in a fixed cell, 2 runs (8 atoms, 196 k-points, cell with vacuum, 4 steps): 11 to 17 s each on 4 vCPUs (AMD EPYC).", "r²SCAN relaxation in a fixed cell, 3 runs (28 atoms, cell with vacuum): from 35 s (70 k-points, 5 steps) to 2.3 min (56 k-points, 7 steps) on 16 vCPUs (AMD EPYC), summing to 4.8 min.", "r²SCAN single point, 5 runs: from 12 s (4 atoms, 3,200 k-points) to 75 s (4 atoms, 3,480 k-points) on 4 vCPUs, summing to 3.1 min.", "r²SCAN single point, 3 runs (28 atoms, cell with vacuum): from 53 s (140 k-points) to 2.0 min (120 k-points) on 16 vCPUs (AMD EPYC), summing to 4.7 min.", "Together these used 4.0 vCPU-hours.", "These runs were for 5 cuts of its faces together."]}}